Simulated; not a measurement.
{"formula": "AgMnO4", "space_group": "P2_1/c", "property": "Seebeck coefficient against doping and temperature", "of": {"carriers": "holes"}, "method": {"name": "Boltzmann equation at a constant relaxation time, on HSE06's bands with spin–orbit coupling, as our own script fitted them to its levels and r²SCAN's", "program": "The DFT code and BoltzTraP2 26.3.1", "known_error": "In our tests on 16 doped crystals with gaps under 1 eV in r²SCAN, it missed 66 measured coefficients by 20 μV/K in the median, and nine in ten by under 70. Our checks add no k-points between the lines that a note describes, so a value can occasionally be off by several times what they show, above all where many bands cross near an edge, as in a supercell."}, "notes": ["Each mass is that of one parabolic band with as many holes and the same conductivity or Seebeck coefficient. Those are of the holes alone, and count the undoped crystal's own among them.", "The values without an axis are for grains of all orientations side by side. In so low a symmetry the axes are the conductivity's principal ones, which are found anew at each doping and temperature.", "While one sign of carrier conducts, the coefficient depends on how the relaxation time changes with energy, and not on its length. The second set of values has scattering in proportion to the density of states, which in doped crystals missed measurements by more, nearly always falling short, and sometimes had the wrong sign.", "The highest power factor is sought among the dopings of 10¹⁷ to 10²¹ per cm³ that give the coefficient the carriers' own sign, and leave the Fermi level within 0.5 eV of the gap.", "Doping only moves the Fermi level in the static crystal's bands, which is crude at 10²¹ per cm³. Phonon drag and polarons are left out, and whether the crystal can be so doped or so heated isn't calculated.", "The remaining notes are on the crystal's structure and ground state.", "r²SCAN puts Cu's and Ag's filled d levels too high, so such a compound's gap is typically 0.8 to 1.5 eV too narrow, and can close."], "caution": "Some of these results are doubtful; see the notes after them.", "values": {"net_doping_per_cm3": [1e+18, 1e+19, 1e+20, 1e+21], "seebeck_coefficient_microvolt_per_K": {"300 K": [642, 444, 249, 77], "600 K": [717, 518, 321, 133], "900 K": [737, 560, 362, 169]}, "seebeck_coefficient_with_scattering_by_density_of_states_microvolt_per_K": {"300 K": [598, 400, 209, 41], "600 K": [673, 475, 278, 88], "900 K": [704, 518, 321, 128]}, "seebeck_coefficient_by_axis_microvolt_per_K": {"best conducting": {"300 K": [642, 444, 249, 75], "600 K": [713, 515, 317, 127], "900 K": [734, 554, 356, 163]}, "second": {"300 K": [638, 440, 244, 63], "600 K": [706, 507, 309, 120], "900 K": [716, 549, 351, 158]}, "third": {"300 K": [658, 460, 270, 116], "600 K": [766, 568, 371, 183], "900 K": [792, 606, 408, 209]}}, "conductivity_over_relaxation_time_1e18_per_ohm_m_s": {"300 K": [0.015, 0.15, 1.5, 12], "600 K": [0.012, 0.12, 1.2, 10], "900 K": [0.0095, 0.093, 0.91, 8.0]}, "conductivity_over_relaxation_time_by_axis_1e18_per_ohm_m_s": {"best conducting": {"300 K": [0.031, 0.31, 3.0, 25], "600 K": [0.024, 0.24, 2.3, 20], "900 K": [0.018, 0.18, 1.8, 15]}, "second": {"300 K": [0.011, 0.11, 1.1, 8.6], "600 K": [0.0084, 0.084, 0.82, 6.5], "900 K": [0.0063, 0.061, 0.6, 5.0]}, "third": {"300 K": [0.0036, 0.036, 0.35, 3.8], "600 K": [0.0037, 0.037, 0.37, 3.8], "900 K": [0.0037, 0.036, 0.36, 3.6]}}, "undoped_seebeck_coefficient_microvolt_per_K": {"600 K": 271, "900 K": 186}, "undoped_seebeck_coefficient_with_scattering_by_density_of_states_microvolt_per_K": {"600 K": 571, "900 K": 387}, "undoped_seebeck_coefficient_by_axis_microvolt_per_K": {"best conducting": {"600 K": 350, "900 K": 225}, "second": {"600 K": null, "900 K": null}, "third": {"600 K": 671, "900 K": 475}}, "undoped_conductivity_over_relaxation_time_1e18_per_ohm_m_s": {"600 K": 1.3e-05, "900 K": 0.002}, "undoped_conductivity_over_relaxation_time_by_axis_1e18_per_ohm_m_s": {"best conducting": {"600 K": 2.5e-05, "900 K": 0.0037}, "second": {"600 K": 1.1e-05, "900 K": 0.0016}, "third": {"600 K": 3.4e-06, "900 K": 0.00064}}, "undoped_carriers_of_each_sign_per_cm3": {"600 K": 670000000000000.0, "900 K": 1.3e+17}, "fermi_level_below_the_valence_band_top_eV": {"300 K": [-0.13, -0.07, -0.01, 0.1], "600 K": [-0.32, -0.2, -0.08, 0.07], "900 K": [-0.53, -0.35, -0.17, 0.03]}, "conductivity_mass_in_electron_masses": {"300 K": [1.9, 1.9, 1.9, 2.3], "600 K": [2.3, 2.4, 2.4, 2.8], "900 K": [3.0, 3.0, 3.1, 3.5]}, "seebeck_mass_in_electron_masses": {"300 K": [3.2, 3.2, 3.1, 2.7], "600 K": [2.8, 2.8, 2.8, 2.6], "900 K": [2.6, 2.6, 2.6, 2.4]}, "highest_power_factor_over_relaxation_time_1e10_W_per_m_K2_s": {"300 K": 11, "600 K": 19, "900 K": 23}, "doping_at_that_power_factor_per_cm3": {"300 K": 3e+20, "600 K": 6e+20, "900 K": 8e+20}, "seebeck_coefficient_at_that_power_factor_microvolt_per_K": {"300 K": 163, "600 K": 177, "900 K": 184}, "gap_of_these_bands_eV": 1.41}, "structure": {"cell": {"a": 5.568, "b": 8.269, "c": 8.687, "beta": 126.11}, "sites": [["Ag", "4e", 0.0986, 0.0395, 0.343], ["Mn", "4e", 0.3915, 0.6884, 0.6532], ["O", "4e", 0.1973, 0.646, 0.0892], ["O", "4e", 0.23, 0.5612, 0.4826], ["O", "4e", 0.2818, 0.2264, 0.788], ["O", "4e", 0.4212, 0.6152, 0.8369]], "relaxed_in": "r²SCAN", "starting_structure": "a measured one from the Crystallography Open Database"}, "ground_state": {"method": "r²SCAN", "program": "dft", "energy_above_hull_meV_per_atom": 75, "magnetic_order": "none"}, "notes_on_the_results": {"notes": ["The bands are r²SCAN's, corrected by a fit to HSE06's own levels at 37 k-points. Near the edges the fit misses a point that is left out of it by about 4 meV, on average.", "The bands have a gap of 1.41 eV, against a gap of 0.72 eV in r²SCAN with spin–orbit coupling.", "Within 0.3 eV of their top, the valence bands have maxima at the zone-boundary point k = (0.5, 0, −0.5) (one valley, shared by 2 bands) and at the zone-boundary point k = (0, 0.5, 0.5) (one valley, 0.29 eV lower). Here k is in the reciprocal axes of the conventional cell. Valleys with a barrier of under 15 meV between them count as one. Where two bands cross, the interpolation can make the crossing look like a valley.", "The sums count the calculated bands' states within 1.2 eV of the band edges, with BoltzTraP2's limit on the Fermi function's argument (fd._FD_XMAX) set to 60. For the second set, our script finds the mean squared velocity at each energy in bins of 0.005 meV, on up to eight randomly shifted k-meshes.", "BoltzTraP2 interpolated the bands from 422 k-points that symmetry leaves distinct, and misses further points near the edges by about 1 meV. The crystal's lattice planes lie up to 8.3 Å apart, so each k-point near a band edge was put on a line of 12 across the zone, at right angles to those planes. As a check, the sums were repeated with lines of half as many, and with a Fourier series that is smoother from one line to the next, each time with other random shifts. That changes the given tables of Seebeck coefficients and conductivities by 2% or less, with a coefficient's size taken as at least 86 μV/K and at most 500. Any that it changes by over 5%, or doesn't give, is null, as is an axis's coefficient wherever its conductivity is. So is any mass or power factor that rests on one, or itself changes by over 10%, or whose best doping isn't settled.", "The undoped crystal's own electrons and holes change the coefficient by 10 μV/K or more up to 10¹⁸ per cm³ at 900 K, and the second set's often at heavier doping and lower temperature too. Those values hang on the gap, and on giving electrons and holes the same relaxation time.", "The undoped values hang on the gap, and the coefficient above all on the assumption that electrons and holes have the same relaxation time. At 600 K they hold only for a perfect crystal, since a real one's defects can outnumber so few carriers. At 300 K so few carriers cross the gap that they aren't given."]}, "run_times": {"this_property": ["r²SCAN+SOC single point with band energies, 6 runs (24 atoms, 60 k-points): from 24 s (bands at 7 k-points) to 51 s (bands at 49 k-points) on 16 vCPUs (AMD EPYC), summing to 3.9 min.", "Gaussian-process model of a hybrid's correction to the bands, 3 runs: 2 s each on 4 vCPUs (AMD EPYC), summing to 6 s.", "HSE06+SOC single point with band energies, 4 runs (24 atoms, 12 k-points, light settings): from 77 s (bands at 6 k-points) to 93 s (bands at 9 k-points) on 32 vCPUs (AMD EPYC), summing to 5.6 min.", "r²SCAN+SOC single point with band energies, 5 runs (24 atoms, 60 k-points): from 62 s (bands at 56 k-points) to 2.5 min (bands at 57 k-points) on 16 vCPUs (Intel Xeon), summing to 9.1 min.", "BoltzTraP2, band interpolation and Boltzmann transport, 3 runs (24 atoms, 16 bands): from 19 s to 25 s (both of those: 422 irreducible k-points) on 4 vCPUs (Intel Xeon), summing to 66 s.", "BoltzTraP2, band interpolation and search for valleys (24 atoms, 16 bands, 145 irreducible k-points): 3 s on 4 vCPUs (Intel Xeon).", "Together these used 6.5 vCPU-hours."]}}